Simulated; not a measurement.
{"formula": "YMnC2", "space_group": "Amm2", "property": "magnetic moments under pressure", "method": {"name": "r²SCAN, from cells of slightly less and more volume with the shape and atoms relaxed, at 0 K", "program": "dft", "known_error": "In our tests of r²SCAN on three strongly magnetic metals, the net moment's fall with pressure was within 12% of the measured one in two of them, but three times too small in YFe₂, and in 29 crystals whose d ln m/d ln V was 1 or more, another meta-GGA found no magnetic order in half, and typically differed by a factor of two in the rest."}, "notes": ["The remaining notes are on the crystal's structure and ground state.", "r²SCAN can give a metal moments that are too large, or that the real one lacks, and can choose the wrong order."], "caution": "The crystal's structure or ground state is in some doubt; see the notes after the results.", "structure": {"cell": {"a": 3.623, "b": 4.636, "c": 6.084}, "sites": [["Y", "2a", 0, 0, 0], ["Mn", "2b", 0.5, 0, 0.4034], ["C", "4e", 0.5, 0.1524, 0.7138]], "relaxed_in": "r²SCAN", "starting_structure": "a calculated one from the Open Quantum Materials Database"}, "values": {"log_moment_slope_with_log_volume": 0.92, "hydrostatic_bulk_modulus_GPa": 133}, "ground_state": {"method": "r²SCAN", "program": "dft", "energy_above_hull_meV_per_atom": 0, "magnetic_order": "ferromagnetic"}, "notes_on_the_results": {"notes": ["With 2% less and more volume (steps of 0.02 in ln V), and the shape and atoms relaxed, in the same magnetic order, the pressure changes by +2.77 and −2.57 GPa, which is a bulk modulus of 133 GPa. Each 1% of volume changes a by 0.56%, b by 0.22% and c by 0.21%.", "The integral of the spin density's size, which is 0.87 μB per atom, changes by −1.88% when squeezed and by +1.79% when stretched, so d ln m/d ln V is 0.92. The net moment changes by −0.037 and +0.030 μB per formula unit.", "The remaining notes are on the crystal's structure and ground state.", "Learned potentials relaxed some other structures of this formula and put them higher, and DFT didn't calculate them, so one may still be lower."]}, "run_times": {"this_property": ["r²SCAN relaxation in a fixed cell, 6 runs (4 atoms, 4,050 k-points, spin-polarised): from 15 s (4 steps) to 43 s (3 steps) on 16 vCPUs, summing to 2.6 min."]}}